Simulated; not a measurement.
{"formula": "AgCuCo2F8", "space_group": "Cmmm", "property": "phonon spectrum", "method": {"name": "harmonic phonons by finite displacements in r²SCAN+U", "program": "Our DFT code for the forces and phonopy 4.13 for the interpolation, with our own scripts for the force constants and sums", "known_error": "In our tests of r²SCAN, 11 of 136 crystals with a measured structure had an imaginary mode, and in 7 crystals whose lowest mode was at 20i to 73i cm⁻¹, VASP's lay within 9 cm⁻¹ of it."}, "notes": ["The force constants are from frozen waves at 6 distinct wavevectors, on a superlattice that is at least 9 Å across. The softest waves were calculated again with more k-points.", "The electrons are smeared by 0.15 eV, which weakens any anomaly that comes from the Fermi surface.", "The zone's boundary is listed only where a wave doubles the cell.", "The forces are those of its calculated ferrimagnetic order at 0 K.", "r²SCAN can invent an imaginary mode in a magnetic metal: in our test it gave a stable ferromagnet (hcp Co) a large one, in two programs.", "The k-points can move a metal's low modes far: in our tests a denser mesh raised one by half in one metal, and made a large imaginary one real in another.", "The dispersion's lines are in the reciprocal axes of the conventional cell, and run from Γ up to the wave that doubles the primitive cell. A point with * is interpolated, which is least sure for the lowest branches, and can make a real mode imaginary. On a superlattice under 10 Å across, a low mode with * can be off by half or more, as one was in our test of HfVGe. A mode with * that lies below the lowest calculated one may be the interpolation's own error.", "A negative frequency is an imaginary one.", "Wavevectors q are in the reciprocal axes of the conventional cell.", "The remaining notes are on the crystal's structure and ground state.", "r²SCAN+U can choose the wrong magnetic order, or give one to a crystal that really has none."], "caution": "Some of these results are doubtful; see the notes after them.", "values": {"has_imaginary_modes": true, "most_imaginary_frequency_cm-1": -57, "most_imaginary_at": "q = (1/2, 1/2, 0)", "highest_frequency_cm-1": 502, "optical_frequencies_at_gamma_cm-1": [52, 84, 106, 114, 133, 133, 137, 144, 163, 168, 175, 189, 210, 218, 228, 236, 247, 269, 276, 305, 315, 333, 340, 343, 348, 351, 367, 373, 374, 404, 449, 464, 475], "frequencies_at_zone_boundary_cm-1": {"q = (1/2, 1/2, 0)": [-57, 64, 80, 100, 103, 119, 125, 131, 132, 136, 152, 152, 165, 167, 173, 182, 200, 206, 226, 241, 245, 263, 265, 282, 284, 324, 325, 344, 350, 375, 379, 414, 448, 449, 467, 490], "q = (1, 0, 1/2)": [51, 52, 89, 91, 99, 118, 119, 127, 139, 146, 146, 149, 173, 185, 190, 198, 216, 230, 242, 256, 270, 290, 307, 312, 312, 327, 348, 358, 358, 359, 361, 379, 403, 437, 448, 480], "q = (0, 0, 1/2)": [53, 54, 55, 59, 83, 111, 123, 142, 146, 151, 170, 177, 186, 194, 195, 212, 213, 228, 241, 242, 247, 265, 287, 298, 328, 334, 350, 358, 359, 359, 368, 375, 406, 449, 456, 483], "q = (1, 0, 0)": [53, 57, 71, 78, 83, 83, 84, 110, 129, 133, 146, 177, 177, 180, 188, 190, 199, 218, 220, 258, 273, 292, 312, 328, 336, 341, 341, 345, 356, 372, 374, 374, 394, 445, 449, 471], "q = (1/2, 1/2, 1/2)": [64, 95, 100, 101, 105, 112, 126, 127, 149, 158, 159, 168, 183, 189, 195, 197, 209, 218, 218, 232, 237, 239, 254, 271, 283, 307, 308, 335, 359, 365, 390, 414, 452, 463, 466, 476]}, "dispersion_cm-1": {"(ζ, 0, 0)": {"ζ = 0": [0, 0, 0, 52, 84, 106, 114, 133, 133, 137, 144, 163, 168, 175, 189, 210, 218, 228, 236, 247, 269, 276, 305, 315, 333, 340, 343, 348, 351, 367, 373, 375, 404, 449, 464, 475], "ζ = 1/2*": [-59, -45, 76, 79, 86, 110, 118, 136, 141, 141, 145, 152, 165, 175, 176, 192, 216, 220, 239, 259, 268, 268, 271, 322, 328, 329, 337, 342, 357, 367, 372, 382, 396, 448, 466, 467], "ζ = 1": [53, 57, 71, 78, 83, 83, 84, 110, 129, 133, 146, 177, 177, 180, 188, 190, 199, 218, 220, 258, 273, 292, 312, 328, 336, 341, 341, 345, 356, 372, 374, 374, 394, 445, 449, 471]}, "(0, ζ, 0)": {"ζ = 0": [0, 0, 0, 52, 84, 106, 114, 133, 133, 137, 144, 163, 168, 175, 189, 210, 218, 228, 236, 247, 269, 276, 305, 315, 333, 340, 343, 348, 351, 367, 373, 375, 404, 449, 464, 475], "ζ = 1/2*": [22, 50, 68, 96, 98, 110, 115, 126, 127, 128, 155, 157, 167, 173, 184, 200, 216, 220, 221, 228, 230, 278, 293, 298, 300, 324, 344, 344, 348, 354, 374, 400, 449, 453, 468, 498], "ζ = 1": [53, 57, 71, 78, 83, 83, 84, 110, 129, 133, 146, 177, 177, 180, 188, 190, 199, 218, 220, 258, 273, 292, 312, 328, 336, 341, 341, 345, 356, 372, 374, 374, 394, 445, 449, 471]}, "(0, 0, ζ)": {"ζ = 0": [0, 0, 0, 52, 84, 106, 114, 133, 133, 137, 144, 163, 168, 175, 189, 210, 218, 228, 236, 247, 269, 276, 305, 315, 333, 340, 343, 348, 351, 367, 373, 375, 404, 449, 464, 475], "ζ = 1/12*": [-4, 8, 27, 54, 80, 110, 116, 132, 135, 140, 146, 157, 169, 181, 189, 210, 220, 226, 236, 247, 265, 276, 307, 314, 333, 339, 341, 348, 354, 367, 373, 375, 404, 449, 464, 476], "ζ = 1/4*": [20, 26, 66, 72, 79, 90, 124, 137, 143, 151, 159, 163, 173, 188, 198, 209, 213, 228, 233, 244, 247, 273, 307, 319, 319, 333, 347, 350, 358, 367, 369, 375, 405, 449, 460, 480], "ζ = 1/2": [53, 54, 55, 59, 83, 111, 123, 142, 146, 151, 170, 177, 186, 194, 195, 212, 213, 228, 241, 242, 247, 265, 287, 298, 328, 334, 350, 358, 359, 359, 368, 375, 406, 449, 456, 483]}}, "density_of_states": {"bin_width_cm-1": 40, "percent_of_modes": [1, 6, 11, 13, 11, 12, 8, 8, 10, 7, 3, 8, 1], "percent_imaginary": 0.6}, "mean_frequency_cm-1": null, "zero_point_energy_meV_per_atom": null, "vibrational_entropy_J_per_K_mol_atoms": null, "isochoric_heat_capacity_J_per_K_mol_atoms": null}, "structure": {"cell": {"a": 6.662, "b": 6.774, "c": 6.531}, "sites": [["Ag", "2a", 0, 0, 0], ["Cu", "2d", 0, 0, 0.5], ["Co", "4l", 0, 0.5, 0.2595], ["F", "4i", 0, 0.3204, 0], ["F", "4j", 0, 0.3066, 0.5], ["F", "8o", 0.2002, 0, 0.2867]], "relaxed_in": "r²SCAN+U (U = 2.3 eV on Co)", "starting_structure": "a calculated one from the Alexandria database"}, "ground_state": {"method": "r²SCAN+U", "program": "our DFT code", "energy_above_hull_meV_per_atom": 33, "magnetic_order": "ferrimagnetic"}, "notes_on_the_results": {"notes": ["There are imaginary modes at 1 of the 6 wavevectors that were calculated. The lowest calculated mode is 57i cm⁻¹ at q = (1/2, 1/2, 0). It has 73% of its kinetic energy on F and 27% on Co, and moves the atoms mostly along c. F moves furthest. So the crystal, as calculated, would distort at 0 K, unless zero-point motion prevents it. Heat can make such a structure stable, which harmonic phonons can't show.", "The sums over the modes don't count as values, since they need every mode to be real. With every imaginary mode, which is 0.6% of all, taken as a real one of the same size, the sums over the zone give a mean frequency of 241 cm⁻¹, a zero-point energy of 44.8 meV per atom, and at 298 K an entropy of 26.8 and a heat capacity of 21.9 J/(K·mol of atoms).", "It's calculated as a metal, without LO–TO splitting, so if the real crystal has a gap, the top of each band of modes may be too low.", "The remaining notes are on the crystal's structure and ground state.", "The ground state's Fermi level lies about 0.3 eV below a gap of about 0.3 eV, with 1 hole between them for every 12 atoms.", "The crystal comes out as a metal with its U, which suits insulators: a U favours moments, and an order of charges or orbitals that would open a gap can be missed."]}, "run_times": {"this_property": ["Our DFT code, r²SCAN+U single point, 70 runs (spin-polarised): from 22 s (12 atoms, 512 k-points) to 12 min (24 atoms, 600 k-points) on 16 vCPUs (AMD EPYC), summing to 5.1 h.", "phonopy, phonon spectrum and thermal properties from given force constants (12 atoms): 2 s on 4 vCPUs (Intel Xeon).", "phonopy, phonon density of states from given force constants (12 atoms): 2 s on 4 vCPUs (Intel Xeon).", "phonopy, phonon dispersion from given force constants (12 atoms): 1 s on 4 vCPUs (Intel Xeon).", "Together these used 82 vCPU-hours."]}}